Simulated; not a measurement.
{"formula": "C26H22CuN8O12", "space_group": "P-1", "property": "Bader charges", "method": {"name": "r²SCAN+rVV10, with Bader's analysis of the density", "program": "our DFT code", "known_error": "In our tests on over 100 crystals, our DFT code's and VASP's mean charges of an element differed by 0.01 e in the median, and by about 0.3 e at most, in perchlorates, where our DFT code's match a calculation with all the electrons."}, "notes": ["Sites are numbered by element in the order of the structure's list, and are given only where an element's atoms differ by 0.05 e or more.", "A Bader charge is not an oxidation state: in a salt it's usually smaller, and in an alloy it also counts how the atoms share the space.", "Our own script averages the atoms' charges, and gives any maximum of the density on a bond between two like atoms of a non-metal or metalloid to those atoms.", "The remaining notes are on the crystal's structure and ground state.", "Without a U, the gap in r²SCAN+rVV10 of a compound with moments on an open d shell can be several times too narrow.", "r²SCAN+rVV10 can choose the wrong magnetic order, or give one to a crystal that really has none."], "caution": "The crystal's structure or ground state is in some doubt; see the notes after the results.", "structure": {"cell": {"a": 7.474, "b": 8.799, "c": 11.566, "alpha": 69.51, "beta": 70.78, "gamma": 74.42}, "sites": [["Cu", "1a", 0, 0, 0], ["C", "2i", 0.0372, 0.651, 0.8208], ["C", "2i", 0.0787, 0.6955, 0.9099], ["C", "2i", 0.0651, 0.2641, 0.6922], ["C", "2i", 0.0762, 0.7927, 0.3443], ["C", "2i", 0.0811, 0.0861, 0.1967], ["C", "2i", 0.1954, 0.9185, 0.2385], ["C", "2i", 0.3135, 0.862, 0.124], ["C", "2i", 0.3682, 0.4131, 0.3015], ["C", "2i", 0.3999, 0.2384, 0.3806], ["C", "2i", 0.4149, 0.8196, 0.9375], ["C", "2i", 0.4516, 0.73, 0.583], ["C", "2i", 0.4408, 0.2543, 0.0027], ["C", "2i", 0.4814, 0.5578, 0.6516], ["O", "2i", 0.113, 0.204, 0.7923], ["O", "2i", 0.1385, 0.3872, 0.5987], ["O", "2i", 0.2634, 0.492, 0.2316], ["O", "2i", 0.3179, 0.1196, 0.4041], ["O", "2i", 0.3331, 0.815, 0.5129], ["O", "2i", 0.416, 0.4356, 0.6633], ["N", "2i", -0.0048, 0.1403, 0.1026], ["N", "2i", 0.062, 0.2092, 0.2459], ["N", "2i", 0.2622, 0.8913, 0.0178], ["N", "2i", 0.4936, 0.7766, 0.1135], ["H", "2i", -0.0057, 0.8457, 0.4231], ["H", "2i", 0.0642, 0.5349, 0.8012], ["H", "2i", 0.1299, 0.1997, 0.3124], ["H", "2i", 0.1545, 0.623, 0.9817], ["H", "2i", 0.1723, 0.6841, 0.385], ["H", "2i", 0.2411, 0.4153, 0.6223], ["H", "2i", 0.2971, 0.933, 0.282], ["H", "2i", 0.301, 0.3252, 0.0317], ["H", "2i", 0.3452, 0.9358, 0.4763], ["H", "2i", 0.4099, 0.827, 0.8437], ["H", "2i", 0.4416, 0.2739, 0.8129]], "relaxed_in": "r²SCAN+rVV10", "starting_structure": "a measured one from the Crystallography Open Database"}, "values": {"mean_charges_e": {"Cu": 1.19, "C": 0.7, "O": -1.25, "N": -1.32, "H": 0.28}, "charges_of_unlike_sites_e": {"C1": 0.38, "C2": 0.42, "C3": 1.68, "C4": 0.01, "C5": 1.1, "C6": 0.1, "C7": 1.12, "C8": 1.02, "C9": 0.87, "C10": 0.43, "C11": 0.67, "C12": 0.39, "C13": 0.93, "O1": -1.26, "O2": -1.23, "O3": -1.22, "O4": -1.28, "O5": -1.24, "O6": -1.26, "N1": -1.29, "N2": -1.35, "N3": -1.29, "N4": -1.35, "H1": 0.07, "H2": 0.14, "H3": 0.52, "H4": 0.11, "H5": 0.09, "H6": 0.65, "H7": 0.08, "H8": 0.12, "H9": 0.66, "H10": 0.09, "H11": 0.53}, "mean_basin_volumes_Å3": {"Cu": 9.8, "C": 8.2, "O": 17.7, "N": 13.1, "H": 4.7}}, "ground_state": {"method": "r²SCAN+rVV10", "program": "our DFT code", "energy_above_hull_meV_per_atom": 236, "magnetic_order": "ferromagnetic", "kind_of_order_is_decided_in_this_method": false}, "notes_on_the_results": {"notes": ["The basins leave out 3% of the cell, where the density is under 0.001 electrons per bohr³.", "The remaining notes are on the crystal's structure and ground state.", "Its volume ends 6% smaller than in the measured structure from which it began. The calculation leaves out thermal and zero-point expansion.", "The magnetic order is undecided, since the lowest states are too close to rank with confidence. The spins lie 7.5 Å or more apart and hardly couple, so they would be paramagnetic at all but the lowest temperatures."]}, "run_times": {"this_property": ["Our DFT code, r²SCAN+rVV10 single point with Bader charges (69 atoms, 72 k-points, spin-polarised): 3.0 min on 16 vCPUs (AMD EPYC)."]}}